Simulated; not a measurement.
{"material": "amorphous Ta₀.₈La₀.₂O₁.₉₇N₀.₂₂ on monolayer WSe₂", "family": "amorphous insulators on monolayer channels", "design": {"channel": "WSe2", "host": "Ta", "guest": "La", "share": 0.2, "nitrogen": 0.1}, "what": "one periodic stack of amorphous Ta₀.₈La₀.₂O₁.₉₇N₀.₂₂ and monolayer WSe₂, with two interfaces", "formula": "La7Ta29W12H8N8O75Se24", "method": "A stack is periodic, with one perfect trigonal prismatic sheet of 12 formula units between the two faces of a film of the insulator. The film was melted and quenched alone by the learned potential PET-MAD, with every mass set to 25 u, and four hydrogens on each face, which extra anions balance (two H₂O in an oxide). Restraints kept it within 21 Å, the anions apart, and each hydrogen on an anion near its face. That potential, with D3's dispersion, laid the sheet on the film and set the stack's height. Then r²SCAN+rVV10 relaxed its atoms for up to about eight steps at Γ, and r²SCAN at one other k-point lined up the sheet and the film's middle by the potentials at their atoms. The insulator's edges are medians over 6 cells of the glass alone, which PET-MAD quenched and r²SCAN relaxed. They are from PBE0 with 1/ε∞ of exact exchange, in one snapshot of PET-MAD's zero-point and 300 K vibrations. The sheet is cut from the 2H crystal, as r²SCAN+rVV10 relaxes that. Its edges are the free sheet's in HSE06, each moved as spin–orbit coupling moves r²SCAN's. The code is our DFT code, but for the crystal, the spin–orbit shifts and the glass's ε∞, which are VASP's.", "check_against_measurements": {"summary": "This method failed its check, against 20 barriers for holes by photoemission on MoS₂ and WS₂ of one or more layers. A change of insulator was 1.31 eV off (root mean square), where 0.5 was allowed and predicting no change gives 1.28. The values were 1.0 eV off, and the worst, one each of TiO₂ and ZnO, 2.5 eV. Three changes of channel on silica were 0.95 eV off, against 0.57. Six conduction edges by internal photoemission were from 0.4 eV too low to 1.4 eV too high. These figures are from before hydrogen was tethered to the anions in the melt. The channel's gap, which the barrier for electrons subtracts, is unchecked, as are the density, the permittivity and the bonds.", "properties": {}}, "caveats": ["The barriers rest on the dipoles of the film's faces, which the potential and the assumed amount of hydrogen set, and the standard errors leave that out. The potential feels no long-range field, and nothing keeps a film unpolarised. So a stack's barriers are for the film's middle, between faces whose own can differ by 2 eV. An insulator that is grown on a sheet may meet it quite differently, and its screening of the sheet's gap isn't included.", "A stack has a gap if r²SCAN gives it over 0.3 eV at its one k-point. The others are averaged in, and the mean is unsound if they are the majority.", "By our own rule, a cell is partly crystallised if its cations' strongest Bragg peak is over half a perfect crystal's. Glassy ones have 0.15 to 0.4 of it, and some lie between.", "The hybrid's gaps of these glasses can miss those of real films by about 2 eV either way. Silica's is 9.9 eV against a measured 8.9 (Afanas'ev and Stesmans, 2000).", "The quick quench leaves defects in some films, such as molecules of water, or silicon with under four anions."], "this_stack": {"electron_barrier_ev": 0.496, "hole_barrier_ev": 2.631, "r2scan_gap_at_one_k_point_ev": 2.013}, "mean_of_all_stacks": {"electron_barrier_ev": 0.647, "hole_barrier_ev": 2.483, "percent_with_a_gap": 100.0}, "partly_crystallised": false, "strongest_bragg_peak_of_the_cations": 0.193, "closest_pair_across_without_hydrogen": {"atoms": "Se–O", "angstrom": 2.94}, "hydrogens_on_no_anion": 0, "oxygens_with_two_or_more_hydrogens": 2, "quench_ps": 14.1, "structure_from_learned_potential": {"lattice_angstrom": [[11.424, 0.0, 0.0], [-5.712, 9.894, 0.0], [0.0, 0.0, 26.126]], "sites_fractional": [["W", 0.1387, 0.6397, 0.0616], ["Se", 0.8082, 0.3091, 0.9995], ["Se", 0.8063, 0.309, 0.1269], ["W", 0.3077, 0.9775, 0.0616], ["Se", 0.9727, 0.6414, 0.9985], ["Se", 0.9756, 0.6437, 0.1253], ["W", 0.1409, 0.1415, 0.0629], ["Se", 0.8067, 0.8085, 0.9989], ["Se", 0.8083, 0.8093, 0.1267], ["W", 0.307, 0.475, 0.0632], ["Se", 0.9744, 0.1423, 0.9995], ["Se", 0.9743, 0.1408, 0.1269], ["W", 0.4755, 0.809, 0.0618], ["Se", 0.1381, 0.4706, 0.0002], ["Se", 0.1399, 0.4756, 0.1265], ["W", 0.4748, 0.309, 0.0632], ["Se", 0.1405, 0.9762, 0.9983], ["Se", 0.1417, 0.9752, 0.1262], ["W", 0.6409, 0.6425, 0.0633], ["Se", 0.308, 0.3089, 0.9995], ["Se", 0.3074, 0.3085, 0.1267], ["W", 0.8076, 0.9751, 0.0629], ["Se", 0.4736, 0.6407, 0.9991], ["Se", 0.4734, 0.6432, 0.1266], ["W", 0.6408, 0.1425, 0.0628], ["Se", 0.3073, 0.8081, 0.9983], ["Se", 0.3057, 0.8084, 0.1229], ["W", 0.807, 0.4756, 0.063], ["Se", 0.4757, 0.1441, 0.9987], ["Se", 0.4735, 0.1413, 0.1264], ["W", 0.9743, 0.8097, 0.0623], ["Se", 0.6408, 0.4761, 0.9996], ["Se", 0.6413, 0.4761, 0.1272], ["W", 0.9726, 0.3072, 0.0639], ["Se", 0.6421, 0.9764, 0.9988], ["Se", 0.64, 0.9753, 0.1262], ["O", 0.2209, 0.0243, 0.819], ["O", 0.2287, 0.5782, 0.9026], ["N", 0.9767, 0.8116, 0.6906], ["La", 0.9238, 0.8278, 0.4106], ["O", 0.786, 0.214, 0.5078], ["O", 0.3066, 0.6281, 0.6329], ["O", 0.3947, 0.2024, 0.5738], ["N", 0.782, 0.4228, 0.7089], ["Ta", 0.9967, 0.447, 0.2725], ["Ta", 0.0881, 0.8264, 0.8109], ["N", 0.397, 0.7971, 0.8462], ["O", 0.3637, 0.966, 0.6228], ["O", 0.5695, 0.7194, 0.5561], ["O", 0.9304, 0.7229, 0.335], ["O", 0.693, 0.1307, 0.7056], ["O", 0.0878, 0.0522, 0.4377], ["O", 0.5951, 0.2331, 0.4362], ["Ta", 0.2472, 0.5889, 0.7005], ["N", 0.8876, 0.5168, 0.2471], ["O", 0.8568, 0.6076, 0.6352], ["Ta", 0.3258, 0.0999, 0.6343], ["O", 0.2427, 0.4653, 0.3695], ["Ta", 0.2034, 0.654, 0.8493], ["O", 0.0584, 0.7444, 0.566], ["O", 0.1322, 0.9824, 0.6138], ["O", 0.5532, 0.878, 0.3173], ["Ta", 0.8947, 0.316, 0.5682], ["O", 0.7867, 0.2927, 0.8022], ["Ta", 0.4957, 0.4597, 0.7521], ["O", 0.955, 0.6581, 0.7765], ["O", 0.17, 0.5445, 0.2518], ["O", 0.7145, 0.0453, 0.4125], ["O", 0.2463, 0.8289, 0.4833], ["N", 0.7661, 0.8977, 0.6932], ["O", 0.9523, 0.2678, 0.2411], ["Ta", 0.9904, 0.181, 0.2961], ["O", 0.6996, 0.3609, 0.3317], ["La", 0.3276, 0.0906, 0.4512], ["O", 0.4522, 0.9779, 0.4184], ["O", 0.8354, 0.8285, 0.5868], ["La", 0.4028, 0.6667, 0.2884], ["O", 0.3268, 0.465, 0.5088], ["Ta", 0.9772, 0.8088, 0.6132], ["N", 0.3081, 0.2874, 0.7674], ["O", 0.0382, 0.547, 0.3392], ["Ta", 0.6992, 0.9278, 0.3577], ["O", 0.2832, 0.7382, 0.3493], ["O", 0.0523, 0.2861, 0.4348], ["O", 0.2794, 0.0566, 0.7106], ["O", 0.0677, 0.3048, 0.5365], ["O", 0.6215, 0.5278, 0.6951], ["O", 0.95, 0.8826, 0.7947], ["N", 0.1693, 0.2154, 0.3017], ["Ta", 0.3491, 0.1381, 0.7716], ["O", 0.1193, 0.3922, 0.7056], ["O", 0.0995, 0.7464, 0.8713], ["Ta", 0.6688, 0.4111, 0.6421], ["O", 0.542, 0.3141, 0.7731], ["O", 0.3518, 0.454, 0.6005], ["O", 0.52, 0.2479, 0.6647], ["Ta", 0.7351, 0.8574, 0.5294], ["N", 0.862, 0.0074, 0.319], ["La", 0.5214, 0.5816, 0.4436], ["O", 0.6287, 0.9326, 0.7842], ["Ta", 0.0689, 0.1692, 0.4844], ["Ta", 0.4605, 0.8889, 0.7795], ["O", 0.9766, 0.3115, 0.3366], ["O", 0.2266, 0.8109, 0.7819], ["O", 0.9954, 0.4654, 0.853], ["Ta", 0.6325, 0.0927, 0.4703], ["Ta", 0.7278, 0.0247, 0.6605], ["Ta", 0.1134, 0.7516, 0.3311], ["O", 0.742, 0.7604, 0.476], ["O", 0.0952, 0.6195, 0.6937], ["O", 0.6839, 0.7646, 0.3783], ["La", 0.5503, 0.6568, 0.6417], ["O", 0.1757, 0.8346, 0.2719], ["Ta", 0.0628, 0.4359, 0.3989], ["Ta", 0.1975, 0.2807, 0.7098], ["O", 0.8414, 0.1434, 0.6093], ["O", 0.3584, 0.2774, 0.3987], ["O", 0.1434, 0.5962, 0.4385], ["Ta", 0.4106, 0.3678, 0.5467], ["O", 0.0393, 0.1101, 0.7213], ["O", 0.6345, 0.9433, 0.509], ["O", 0.4874, 0.0761, 0.7746], ["O", 0.7587, 0.3398, 0.6012], ["O", 0.1722, 0.8707, 0.3885], ["O", 0.6193, 0.6861, 0.2553], ["O", 0.4322, 0.7295, 0.4395], ["O", 0.0524, 0.427, 0.6085], ["Ta", 0.9239, 0.9228, 0.7274], ["O", 0.9588, 0.6891, 0.4638], ["O", 0.3738, 0.5036, 0.7097], ["Ta", 0.3233, 0.7952, 0.4195], ["O", 0.698, 0.5375, 0.4], ["La", 0.7165, 0.5709, 0.3005], ["O", 0.4594, 0.4747, 0.314], ["O", 0.5524, 0.5779, 0.8007], ["Ta", 0.7189, 0.3867, 0.3998], ["O", 0.2397, 0.2091, 0.5106], ["O", 0.5805, 0.468, 0.5947], ["La", 0.4147, 0.8557, 0.5599], ["Ta", 0.6776, 0.2585, 0.7504], ["Ta", 0.3027, 0.3448, 0.3459], ["O", 0.4866, 0.0582, 0.5127], ["O", 0.2299, 0.6335, 0.5379], ["O", 0.3878, 0.8387, 0.2369], ["O", 0.1983, 0.5519, 0.7851], ["O", 0.5277, 0.4156, 0.4932], ["O", 0.3946, 0.7538, 0.7255], ["O", 0.8847, 0.4005, 0.4177], ["Ta", 0.2149, 0.4778, 0.567], ["Ta", 0.9305, 0.6091, 0.7067], ["O", 0.2559, 0.2369, 0.6526], ["O", 0.9545, 0.4765, 0.5243], ["Ta", 0.0697, 0.6579, 0.5042], ["O", 0.912, 0.0272, 0.5134], ["O", 0.5776, 0.8989, 0.6267], ["H", 0.9196, 0.5851, 0.2177], ["H", 0.3627, 0.8197, 0.2011], ["H", 0.6775, 0.7696, 0.2378], ["H", 0.311, 0.8486, 0.2514], ["H", 0.1275, 0.4586, 0.787], ["H", 0.4645, 0.7885, 0.869], ["H", 0.9881, 0.4169, 0.8841], ["H", 0.9129, 0.4051, 0.8318]]}, "structure_after_r2scan": {"lattice_angstrom": [[11.424, 0.0, 0.0], [-5.712, 9.894, 0.0], [0.0, 0.0, 26.126]], "sites_fractional": [["W", 0.0754, 0.612, 0.0593], ["Se", 0.7433, 0.2801, 0.9964], ["Se", 0.7426, 0.28, 0.1245], ["W", 0.2433, 0.948, 0.0598], ["Se", 0.909, 0.6129, 0.9955], ["Se", 0.91, 0.6146, 0.1229], ["W", 0.0766, 0.1136, 0.0601], ["Se", 0.7423, 0.7795, 0.9961], ["Se", 0.745, 0.7814, 0.1239], ["W", 0.2431, 0.4472, 0.0604], ["Se", 0.91, 0.1139, 0.9962], ["Se", 0.9097, 0.1126, 0.1243], ["W", 0.4106, 0.7801, 0.0601], ["Se", 0.0747, 0.4439, 0.9965], ["Se", 0.0756, 0.4469, 0.1242], ["W", 0.41, 0.2803, 0.0606], ["Se", 0.0772, 0.948, 0.9956], ["Se", 0.0767, 0.947, 0.1239], ["W", 0.577, 0.6135, 0.0609], ["Se", 0.2437, 0.281, 0.9965], ["Se", 0.2427, 0.2802, 0.1244], ["W", 0.7435, 0.947, 0.0599], ["Se", 0.4112, 0.6132, 0.9968], ["Se", 0.4099, 0.6137, 0.1247], ["W", 0.5764, 0.1135, 0.0602], ["Se", 0.2438, 0.7806, 0.9961], ["Se", 0.2408, 0.7791, 0.1225], ["W", 0.7429, 0.4466, 0.0602], ["Se", 0.4103, 0.1145, 0.9961], ["Se", 0.4096, 0.1129, 0.1243], ["W", 0.9107, 0.7812, 0.0594], ["Se", 0.5762, 0.447, 0.9966], ["Se", 0.577, 0.4466, 0.1247], ["W", 0.9091, 0.2793, 0.0608], ["Se", 0.5765, 0.9468, 0.996], ["Se", 0.5777, 0.9475, 0.1239], ["O", 0.2382, 0.0342, 0.8204], ["O", 0.2385, 0.5838, 0.906], ["N", 0.9945, 0.8199, 0.6915], ["La", 0.9388, 0.835, 0.4098], ["O", 0.803, 0.2247, 0.5083], ["O", 0.3244, 0.6373, 0.634], ["O", 0.4135, 0.2107, 0.575], ["N", 0.8002, 0.4308, 0.7096], ["Ta", 0.0207, 0.4516, 0.2721], ["Ta", 0.1061, 0.8357, 0.8114], ["N", 0.4109, 0.8029, 0.8473], ["O", 0.3847, 0.9752, 0.6234], ["O", 0.5869, 0.7268, 0.5558], ["O", 0.9494, 0.728, 0.3353], ["O", 0.7081, 0.1359, 0.7067], ["O", 0.1066, 0.0603, 0.4387], ["O", 0.6143, 0.2437, 0.4374], ["Ta", 0.2652, 0.5973, 0.7017], ["N", 0.9123, 0.5235, 0.2479], ["O", 0.8748, 0.6158, 0.6363], ["Ta", 0.3442, 0.1071, 0.6351], ["O", 0.2667, 0.4798, 0.37], ["Ta", 0.2177, 0.6593, 0.8521], ["O", 0.0729, 0.7523, 0.5654], ["O", 0.1509, 0.9891, 0.6156], ["O", 0.5751, 0.8917, 0.3139], ["Ta", 0.9113, 0.3235, 0.5689], ["O", 0.804, 0.2997, 0.8028], ["Ta", 0.5152, 0.4692, 0.7536], ["O", 0.9726, 0.6666, 0.7771], ["O", 0.1938, 0.5477, 0.2516], ["O", 0.7286, 0.0539, 0.4133], ["O", 0.2627, 0.8373, 0.484], ["N", 0.7846, 0.9062, 0.6943], ["O", 0.9734, 0.2711, 0.2418], ["Ta", 0.0092, 0.1842, 0.2971], ["O", 0.7192, 0.3689, 0.3345], ["La", 0.3443, 0.0983, 0.4517], ["O", 0.4696, 0.9865, 0.4192], ["O", 0.8534, 0.8387, 0.5876], ["La", 0.4264, 0.6759, 0.2878], ["O", 0.3431, 0.4714, 0.5096], ["Ta", 0.9936, 0.8159, 0.6137], ["N", 0.3282, 0.2953, 0.7672], ["O", 0.0631, 0.5555, 0.3388], ["Ta", 0.7133, 0.9368, 0.3582], ["O", 0.3054, 0.7489, 0.3498], ["O", 0.075, 0.2966, 0.435], ["O", 0.2974, 0.064, 0.7118], ["O", 0.0848, 0.3135, 0.5373], ["O", 0.6424, 0.538, 0.6969], ["O", 0.9669, 0.8917, 0.7952], ["N", 0.1885, 0.2236, 0.3058], ["Ta", 0.3677, 0.145, 0.7728], ["O", 0.139, 0.4024, 0.7065], ["O", 0.1161, 0.7543, 0.8714], ["Ta", 0.6863, 0.4192, 0.6433], ["O", 0.5599, 0.3215, 0.7738], ["O", 0.3671, 0.4619, 0.6016], ["O", 0.539, 0.2558, 0.6663], ["Ta", 0.7538, 0.8683, 0.5301], ["N", 0.8832, 0.0132, 0.3243], ["La", 0.5402, 0.5918, 0.4454], ["O", 0.6451, 0.9389, 0.7874], ["Ta", 0.0885, 0.1791, 0.4851], ["Ta", 0.4777, 0.8954, 0.781], ["O", 0.9969, 0.319, 0.3367], ["O", 0.2442, 0.8224, 0.7816], ["O", 0.0101, 0.4707, 0.8534], ["Ta", 0.6491, 0.1026, 0.4709], ["Ta", 0.7467, 0.0332, 0.6612], ["Ta", 0.134, 0.7598, 0.3313], ["O", 0.7609, 0.7736, 0.476], ["O", 0.1148, 0.6296, 0.6949], ["O", 0.6927, 0.7717, 0.3786], ["La", 0.5692, 0.6657, 0.6423], ["O", 0.1971, 0.846, 0.273], ["Ta", 0.0819, 0.445, 0.3985], ["Ta", 0.2192, 0.2916, 0.7098], ["O", 0.8602, 0.1527, 0.6097], ["O", 0.3812, 0.2964, 0.4031], ["O", 0.162, 0.6062, 0.4384], ["Ta", 0.4277, 0.3767, 0.5482], ["O", 0.0591, 0.1211, 0.7204], ["O", 0.6536, 0.9555, 0.5109], ["O", 0.5058, 0.0835, 0.7755], ["O", 0.7754, 0.3483, 0.6018], ["O", 0.19, 0.8773, 0.3892], ["O", 0.6403, 0.6935, 0.2552], ["O", 0.4508, 0.7407, 0.4418], ["O", 0.069, 0.4354, 0.6096], ["Ta", 0.9446, 0.934, 0.7281], ["O", 0.9744, 0.6942, 0.4629], ["O", 0.3928, 0.5112, 0.7107], ["Ta", 0.3404, 0.8034, 0.4203], ["O", 0.717, 0.5502, 0.4003], ["La", 0.7357, 0.5739, 0.2989], ["O", 0.4795, 0.4816, 0.3141], ["O", 0.5692, 0.5858, 0.8028], ["Ta", 0.7394, 0.3997, 0.4022], ["O", 0.2585, 0.2168, 0.5122], ["O", 0.5959, 0.4773, 0.5974], ["La", 0.4342, 0.8637, 0.5598], ["Ta", 0.6951, 0.266, 0.7509], ["Ta", 0.3246, 0.3569, 0.348], ["O", 0.5011, 0.0654, 0.513], ["O", 0.247, 0.6425, 0.5389], ["O", 0.3957, 0.8316, 0.2302], ["O", 0.2168, 0.5614, 0.7866], ["O", 0.5509, 0.4301, 0.4967], ["O", 0.4146, 0.7613, 0.727], ["O", 0.9062, 0.412, 0.4179], ["Ta", 0.2309, 0.4867, 0.5681], ["Ta", 0.9496, 0.6181, 0.7075], ["O", 0.2783, 0.2469, 0.653], ["O", 0.9742, 0.4851, 0.5251], ["Ta", 0.0868, 0.666, 0.5039], ["O", 0.9298, 0.0385, 0.5138], ["O", 0.5975, 0.9055, 0.6273], ["H", 0.95, 0.5923, 0.2187], ["H", 0.3472, 0.7907, 0.1988], ["H", 0.6964, 0.7734, 0.2352], ["H", 0.3315, 0.8548, 0.2475], ["H", 0.1488, 0.4669, 0.7893], ["H", 0.4791, 0.7967, 0.8704], ["H", 0.9998, 0.4251, 0.8856], ["H", 0.9278, 0.41, 0.832]]}, "definitions": "The barrier for holes is the channel's valence edge less the insulator's, and that for electrons is the insulator's conduction edge less the channel's. By our own rule, the glass's valence edge passes over one filled level for every 20 anions, which in oxides usually puts it 0.2 to 0.7 eV under the highest, and with nitrogen can put it further. Its conduction edge passes over up to as many empty levels that are spread over fewer than ten atoms.", "run_times": ["r²SCAN and HSE06 on the channel in our DFT code, 2 runs (3 to 12 atoms): 24 to 45 s each on 16 vCPUs (AMD EPYC, Intel Xeon).", "melt, quench and vibrations of the glass with PET-MAD, 6 runs (96 atoms): 2,032 to 2,554 s each on 4 vCPUs (AMD EPYC).", "r²SCAN relaxation of the glass in our DFT code, 6 runs (96 atoms): 201 to 747 s each on 16 vCPUs (AMD EPYC, Intel Xeon).", "levels of the glass in our DFT code, once with HSE06 and twice with dielectric-dependent PBE0, 6 runs (96 atoms): 239 to 379 s each on 16 vCPUs (AMD EPYC, Intel Xeon).", "melt and quench of the film with PET-MAD, 16 runs (127 atoms): 1,803 to 2,802 s each on 4 vCPUs (AMD EPYC).", "relaxation of the sheet on the film with PET-MAD and D3, 16 runs (163 atoms): 360 to 1,049 s each on 4 vCPUs (AMD EPYC).", "r²SCAN+rVV10 relaxation of the stack in our DFT code, 16 runs (163 atoms): 88 to 225 s each on 16 vCPUs (AMD EPYC, Intel Xeon)."]}